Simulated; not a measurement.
{"formula": "GdScO3", "space_group": "R-3c", "property": "refractive index and optical absorption", "method": {"name": "r²SCAN by independent particles, moved to HSE06's gap, without excitons, local fields, phonons or spin–orbit coupling", "program": "dft", "known_error": "We have no test on magnets, and in our tests on 54 other crystals with direct gaps over 1.2 eV, it missed the refractive index measured below the gap by 3% on average."}, "notes": ["In a magnet one shift for all transitions is crude, and those within an ion's own shell, which colour many such crystals, are missing. r²SCAN misplaces the f levels of Gd, so the transitions from or to them are unreliable.", "The remaining notes are on the crystal's structure and ground state.", "The gap in r²SCAN is typically 20 to 30% too narrow, by our tests.", "r²SCAN can choose the wrong magnetic order, or give one to a crystal that really has none."], "values": {"refractive_index_at_long_wavelengths": 2.06, "electronic_permittivity": 4.23, "refractive_index_at_589_nm": 2.1, "refractive_index_at_589_nm_by_polarisation": {"across c": 2.13, "along c": 2.03}, "birefringence_at_long_wavelengths": 0.095, "birefringence_at_589_nm": 0.099, "abbe_number": 40, "onset_of_direct_absorption_at_1_per_μm_eV": 5.63, "onset_above_band_gap_eV": 0.16, "onset_of_direct_absorption_at_10_per_μm_eV": 5.83, "direct_absorption_at_589_nm_per_μm": 0, "efficiency_of_an_ideal_solar_cell_0.5_μm_thick_by_direct_absorption_percent": 0.0}, "measured": ["Measured on GdScO3 (Pnma): refractive index 2.17 (film, ellipsometry at 400 nm)."], "structure": {"cell": {"a": 5.67, "c": 13.604}, "sites": [["Gd", "6a", 0, 0, 0.25], ["Sc", "6b", 0, 0, 0], ["O", "18e", 0.3932, 0, 0.25]], "relaxed_in": "r²SCAN", "starting_structure": "a calculated one from the Open Quantum Materials Database"}, "ground_state": {"method": "r²SCAN", "program": "dft", "energy_above_hull_meV_per_atom": 76, "magnetic_order": "antiferromagnetic"}, "notes_on_the_results": {"notes": ["Every transition is moved up by 1.14 eV, which makes the least direct gap 5.47 eV, as in HSE06. That is also its band gap.", "The transition across r²SCAN's least direct gap, at Γ, is weak: its Kane energy 2|p|²/m is 0.05 eV, as a mean over polarisations (0.07 across c and 0.00 along c). That is summed over the 3 transitions within about 0.03 eV of the lowest. The first transition at that point whose mean Kane energy is 1 eV or more lies 0.83 eV higher.", "The polarisations' onsets lie close together: their spread, from where one reaches 1 per μm to where all do, is 0.01 eV.", "Up to 12 eV, the mean ε₂, smoothed by 0.1 eV, has peaks of 7.5 at 7.9 eV and 7.3 at 9.4 eV.", "The onsets share the error of HSE06's gap. In our tests on crystals other than halides to which it gave 4 to 6 eV, HSE06 missed 14 measured band gaps by 0.4 eV on average, nearly always too narrow, and 28 edges of absorption by as much, either way.", "The remaining notes are on the crystal's structure and ground state.", "The crystal lies 76 meV per atom above another structure of this formula, a measured one (COD 1539552) in space group Pnma."]}, "run_times": {"this_property": ["HSE06 single point with band energies (10 atoms, 50 k-points, bands at 2 k-points, spin-polarised): 29 s on 16 vCPUs (AMD EPYC).", "r²SCAN single point with independent-particle optics (10 atoms, 7×7×7 k-mesh, 110 bands, k·p interpolation between the k-points, spin-polarised): 95 s on 4 vCPUs (AMD EPYC).", "r²SCAN single point with independent-particle optics (10 atoms, 7×7×7 k-mesh, 1 k-point for the optics, 52 empty bands, spin-polarised): 78 s on 4 vCPUs (AMD EPYC).", "Together these used 19 vCPU-minutes."]}}